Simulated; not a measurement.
{"formula": "C16H14N2O3S2", "space_group": "P-1", "property": "Bader charges", "method": {"name": "r²SCAN+rVV10, with Bader's analysis of the density", "program": "our DFT code", "known_error": "In our tests on over 100 crystals, our DFT code's and VASP's mean charges of an element differed by 0.01 e in the median, and by about 0.3 e at most, in perchlorates, where our DFT code's match a calculation with all the electrons."}, "notes": ["Sites are numbered by element in the order of the structure's list, and are given only where an element's atoms differ by 0.05 e or more.", "A Bader charge is not an oxidation state: in a salt it's usually smaller, and in an alloy it also counts how the atoms share the space.", "Our own script averages the atoms' charges, and gives any maximum of the density on a bond between two like atoms of a non-metal or metalloid to those atoms.", "The remaining notes are on the crystal's structure and ground state.", "In a crystal of molecules, the gap in r²SCAN+rVV10 was typically 35 to 45% narrower than by G₀W₀ in our tests."], "values": {"mean_charges_e": {"C": 0.14, "H": 0.07, "O": -1.32, "N": -1.29, "S": 1.66}, "charges_of_unlike_sites_e": {"C1": -0.13, "C2": -0.01, "C3": -0.02, "C4": 1.04, "C5": -0.02, "C6": 0.52, "C7": 0.0, "C8": -0.02, "C9": -0.03, "C10": 0.02, "C11": 1.21, "C12": -0.02, "C13": -0.02, "C14": 0.01, "C15": -0.01, "C16": -0.21, "H1": 0.02, "H2": 0.09, "H3": 0.05, "H4": 0.07, "H5": 0.08, "H6": 0.06, "H7": 0.05, "H8": 0.05, "H9": 0.09, "H10": 0.08, "H11": 0.09, "H12": 0.08, "H13": 0.06, "H14": 0.06, "O1": -1.37, "O2": -1.22, "O3": -1.37, "S1": 0.15, "S2": 3.17}, "mean_basin_volumes_Å3": {"C": 10.0, "H": 6.8, "O": 17.0, "N": 15.5, "S": 17.0}}, "structure": {"cell": {"a": 7.033, "b": 7.729, "c": 13.938, "alpha": 83.02, "beta": 88.18, "gamma": 82.29}, "sites": [["C", "2i", 0.0223, 0.0304, 0.3584], ["C", "2i", 0.1504, 0.1423, 0.9652], ["C", "2i", 0.1634, 0.4583, 0.8995], ["C", "2i", 0.1672, 0.6829, 0.3529], ["C", "2i", 0.2246, 0.5119, 0.6015], ["C", "2i", 0.2301, 0.5279, 0.4998], ["C", "2i", 0.2593, 0.2915, 0.9303], ["C", "2i", 0.2636, 0.5955, 0.8633], ["C", "2i", 0.305, 0.3591, 0.6546], ["C", "2i", 0.3205, 0.3822, 0.455], ["C", "2i", 0.3195, 0.4071, 0.3528], ["C", "2i", 0.3962, 0.2165, 0.6093], ["C", "2i", 0.4046, 0.2288, 0.5101], ["C", "2i", 0.4373, 0.5995, 0.1096], ["C", "2i", 0.4599, 0.2656, 0.9263], ["C", "2i", 0.4633, 0.5644, 0.8581], ["H", "2i", -0.0036, 0.1852, 0.9672], ["H", "2i", 0.0083, 0.4819, 0.9025], ["H", "2i", -0.0049, 0.8427, 0.686], ["H", "2i", 0.1117, -0.0065, 0.6041], ["H", "2i", 0.1346, 0.0268, 0.4109], ["H", "2i", 0.1566, 0.6223, 0.6365], ["H", "2i", 0.1939, 0.0845, 0.0379], ["H", "2i", 0.1783, 0.0395, 0.9173], ["H", "2i", 0.188, 0.7244, 0.8395], ["H", "2i", 0.2994, 0.3479, 0.7328], ["H", "2i", 0.2825, 0.6202, 0.1145], ["H", "2i", 0.4606, 0.0994, 0.6535], ["H", "2i", 0.4783, 0.1241, 0.4726], ["H", "2i", 0.4638, 0.863, 0.0498], ["O", "2i", 0.2157, 0.2937, 0.1615], ["O", "2i", 0.4121, 0.2698, 0.3086], ["O", "2i", 0.4732, 0.9006, 0.8176], ["N", "2i", 0.1544, 0.6804, 0.4469], ["N", "2i", 0.2424, 0.549, 0.3019], ["S", "2i", 0.0923, 0.8727, 0.2751], ["S", "2i", 0.4116, 0.2641, 0.1906]], "relaxed_in": "r²SCAN+rVV10", "starting_structure": "a measured one from the Crystallography Open Database"}, "ground_state": {"method": "r²SCAN+rVV10", "program": "our DFT code", "energy_above_hull_meV_per_atom": 232, "magnetic_order": "none"}, "run_times": {"this_property": ["Our DFT code, r²SCAN+rVV10 single point with Bader charges (74 atoms, 60 k-points): 53 s on 16 vCPUs (Intel Xeon)."]}}